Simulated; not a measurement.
{"formula": "HgMn5Cl12", "space_group": "C2/m", "property": "a calculation that gave no result", "of": {"calculation": "magnetocrystalline anisotropy", "settings": {"functional": "r2SCAN", "self-consistent": false}}, "method": {"name": "magnetocrystalline anisotropy, for the crystal as relaxed in r²SCAN+U+rVV10 (U = 1.7 eV on Mn)", "program": "dft"}, "notes": ["The remaining notes are on the crystal's structure and ground state.", "In our tests on five chlorides and bromides, the gap in r²SCAN with a U was up to 1.5 eV too narrow.", "r²SCAN+U+rVV10 can choose the wrong magnetic order, or give one to a crystal that really has none."], "caution": "The crystal's structure or ground state is in some doubt; see the notes after the results.", "structure": {"cell": {"a": 6.452, "b": 11.177, "c": 11.825, "beta": 79.53}, "sites": [["Hg", "2a", 0, 0, 0], ["Mn", "2d", 0, 0.5, 0.5], ["Mn", "4g", 0, 0.3333, 0], ["Mn", "4h", 0, 0.1667, 0.5], ["Cl", "4i", 0.2057, 0, 0.3816], ["Cl", "4i", 0.3905, 0, 0.8767], ["Cl", "8j", 0.2063, 0.3335, 0.3818], ["Cl", "8j", 0.1336, 0.1747, 0.1233]], "relaxed_in": "r²SCAN+U+rVV10 (U = 1.7 eV on Mn)", "starting_structure": "a calculated one from the Alexandria database"}, "ground_state": {"method": "r²SCAN+U+rVV10", "program": "dft", "energy_above_hull_meV_per_atom": 9, "magnetic_order": "ferrimagnetic", "kind_of_order_is_decided_in_this_method": false}, "notes_on_the_results": {"notes": ["The anisotropy is not settled, since the spins' response to spin–orbit coupling comes out unstable. An unstable response may be the method's fault, or the calculated collinear order may be no minimum.", "The remaining notes are on the crystal's structure and ground state.", "The magnetic order is undecided, since the lowest states are too close to rank with confidence."]}, "run_times": {"this_calculation": ["r²SCAN single point with force-theorem magnetic anisotropy, stopped by an error, 3 runs (18 atoms, 24 k-points, spin-polarised): 41 to 62 s each on 16 vCPUs (Intel Xeon), summing to 2.6 min."]}}